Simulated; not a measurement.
{"formula": "BaHoAgSe3", "space_group": "Cmcm", "property": "relaxed structure and formation energy", "method": {"name": "r²SCAN+rVV10", "program": "our DFT code"}, "notes": ["A learned potential took the relaxation's first steps, and DFT finished it. No distortion of lower symmetry was looked for, except any that an order of spins or orbitals brings, so the crystal may be unstable against one.", "The hull is built from a list of measured and predicted phases of these elements, in the same method. Most of those were relaxed by a learned potential and then loosely by DFT, which in a few left the potential's cell as it was.", "A label such as Se1 counts that element's sites, in the structure's order.", "Our list of phases has no other structure of this formula, so none was compared.", "Ho is calculated as trivalent, with its 4f electrons held in the core, so their moment and levels are left out. Its PAW file is pslibrary's, regenerated with an added f projector that was set by agreement with VASP.", "Holding 4f in the core leaves false steps in formation energy from one lanthanide to the next. The energy above the hull mostly cancels these steps. A frozen 4f shell overstates the lanthanides' contraction. In our r²SCAN tests against measured cells, insulators' volumes were typically 2% too large with Pr or Nd and 1 to 2% too small with Dy to Tm, against 0.5% too large with Y, La or Lu.", "r²SCAN+rVV10 puts Cu's and Ag's filled d levels too high, so such a compound's gap is typically 0.6 to 1.1 eV too narrow, and can close."], "structure": {"cell": {"a": 4.234, "b": 14.089, "c": 10.624}, "sites": [["Ag", "4c", 0, 0.468, 0.25], ["Ba", "4c", 0, 0.7505, 0.25], ["Ho", "4a", 0, 0, 0], ["Se", "4c", 0, 0.0784, 0.25], ["Se", "8f", 0, 0.3637, 0.0481]], "relaxed_in": "r²SCAN+rVV10", "before_relaxation": {"source": "a calculated one, made by putting other elements into a structure from the Materials Project or the Crystallography Open Database and relaxing it with the learned potential PET-OMat", "space_group": "Cmcm", "cell": {"a": 4.283, "b": 14.309, "c": 10.771}, "sites": [["Ag", "4c", 0, 0.4692, 0.25], ["Ba", "4c", 0, 0.7522, 0.25], ["Ho", "4a", 0, 0, 0], ["Se", "4c", 0, 0.0788, 0.25], ["Se", "8f", 0, 0.3652, 0.049]]}}, "values": {"formation_energy_eV_per_atom": -1.813, "energy_above_hull_meV_per_atom": 0, "band_gap_eV": 1.58, "gap_is_direct": false, "least_direct_gap_eV": 1.89, "density_g_per_cm3": 6.78, "volume_Å3_per_atom": 26.4, "magnetic_order_without_4f_moments": "none", "dimensions_of_bonding": 3, "is_polar": false, "nearest_neighbours_Å": {"Ag–Se": 2.6, "Ho–Se": 2.88, "Ba–Se": 3.22}, "neighbours": {"Ag": "4 Se (2 at 2.60 and 2 at 2.63 Å) and 4 Ho at 3.43 Å [AgSe₄ tetrahedron]", "Ba": "8 Se (2 at 3.22, 4 at 3.41 and 2 at 3.55 Å)", "Ho": "6 Se (2 at 2.88 and 4 at 2.90 Å) and 4 Ag at 3.43 Å [HoSe₆ octahedron, angles 85 to 95°]", "Se1": "2 Ag at 2.63 Å, 2 Ho at 2.88 Å and 2 Ba at 3.22 Å", "Se2": "1 Ag at 2.60 Å, 2 Ho at 2.90 Å and 3 Ba (2 at 3.41 and 1 at 3.55 Å)"}, "shortest_distances_of_other_pairs_Å": {"Ag–Ba": 3.72}, "lowest_mixture_of_other_formulas": [{"formula": "BaHo2Se4", "space_group": "Pnma", "share_of_atoms": 0.583, "formation_energy_eV_per_atom": -2.321, "structure_is_by_analogy": true}, {"formula": "BaAg2Se2", "space_group": "Pnma", "share_of_atoms": 0.417, "formation_energy_eV_per_atom": -1.047, "structure_is_by_analogy": true}], "energy_above_that_mixture_meV_per_atom": -23}, "notes_on_the_results": {"notes": ["Through its 4 Se, Ag shares edges with 3 Ba and 4 Ho, and corners with 2 Ag (Ag–Se–Ag 107°) and 4 Ba. Through its 8 Se, Ba shares faces with 2 Ba, edges with 3 Ag, 4 Ba and 6 Ho, and corners with 4 Ag and 4 Ho. Through its 6 Se, Ho shares edges with 4 Ag, 6 Ba and 2 Ho, and corners with 4 Ba and 2 Ho (Ho–Se–Ho 135°).", "The formation energy is relative to fcc Ag, bcc Ba, hcp Ho (taken without spin, though weak 5d moments would lower that metal by about 20 meV per atom in r²SCAN with 4f frozen) and trigonal Se.", "The relaxed crystal is itself among the listed phases, one built by analogy with a form of BaYAgSe₃.", "No moments survive from a start with parallel spins.", "The band gap is indirect, from Γ to the zone-boundary point k = (0, 1, 0). The least direct gap lies at the zone-boundary point k = (0, 1, 0). Here k is in the reciprocal axes of the conventional cell."], "on_the_method": {"known_error": "On compounds with a large volume per atom in our tests, it missed measured formation enthalpies by 0.06 eV per atom and volumes by 1.7% on average. Its competing phases and elements may have used any of our builds. Put on one zero, their energies agreed within 0.13 meV per atom in nine of ten, but about one magnetic run in fifty ended in another state."}}, "run_times": {"relaxation_and_ground_state": ["The learned potential PET-OMat, first guess at the structure, which DFT may not use (12 atoms): 12 s on 4 vCPUs (Intel Xeon).", "Our DFT code, r²SCAN+rVV10 single point, 2 runs (12 atoms): 16 s (144 k-points) and 18 s (48 k-points, spin-polarised) on 4 vCPUs (Intel Xeon 6975P-C).", "Our DFT code, r²SCAN+rVV10 relaxation (12 atoms, 48 k-points, 6 steps): 16 s on 4 vCPUs (AMD EPYC 9R45).", "Our DFT code, r²SCAN+rVV10 single point with band energies (12 atoms, 48 k-points, bands at 52 k-points): 28 s on 4 vCPUs (Intel Xeon 6975P-C).", "Our DFT code, r²SCAN+rVV10 single point with band energies (12 atoms, 48 k-points, bands at 8 k-points): 7 s on 16 vCPUs (AMD EPYC).", "Together these used 7.9 vCPU-minutes."]}}